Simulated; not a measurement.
{"formula": "TlPb2Ta3O10", "space_group": "P4/mmm", "property": "refractive index and optical absorption", "method": {"name": "r²SCAN by independent particles, moved to HSE06's gap, without excitons, local fields, phonons or spin–orbit coupling", "program": "dft", "known_error": "In our tests on 54 crystals with direct gaps over 1.2 eV, it missed the refractive index measured below the gap by 3% on average, while Abbe numbers were about a quarter too high, and absorption near the edge was often only half the measured."}, "notes": ["If p, d or f levels of Tl and Pb form a band edge, spin–orbit coupling mixes them, which can brighten a weak or forbidden transition, though not one that parity forbids, and can shrink the spread between polarisations.", "The onsets share the error of HSE06's gap. In our tests on 25 oxides of early transition metals to which it gave 2 to 4 eV, HSE06 missed the measured gap, mostly an edge of absorption, by 0.4 eV on average, and was usually too wide.", "The remaining notes are on the crystal's structure and ground state.", "The gap in r²SCAN is typically 20 to 30% too narrow, by our tests."], "caution": "Some of these results are doubtful; see the notes after them.", "structure": {"cell": {"a": 3.936, "c": 15.293}, "sites": [["Tl", "1a", 0, 0, 0], ["Pb", "2g", 0, 0, 0.3523], ["Ta", "1d", 0.5, 0.5, 0.5], ["Ta", "2h", 0.5, 0.5, 0.2123], ["O", "2e", 0, 0.5, 0.5], ["O", "2h", 0.5, 0.5, 0.0964], ["O", "2h", 0.5, 0.5, 0.3702], ["O", "4i", 0, 0.5, 0.2374]], "relaxed_in": "r²SCAN", "starting_structure": "a calculated one, made by putting other elements into a structure from the Materials Project or the Crystallography Open Database and relaxing it with the learned potential PET-OMat"}, "values": {"refractive_index_at_long_wavelengths": 2.21, "electronic_permittivity": 4.9, "refractive_index_at_589_nm": 2.28, "refractive_index_at_589_nm_by_polarisation": {"across c": 2.28, "along c": 2.29}, "birefringence_at_long_wavelengths": 0.017, "birefringence_at_589_nm": 0.011, "abbe_number": 27, "onset_of_direct_absorption_at_1_per_μm_eV": 4.69, "onset_above_band_gap_eV": 1.61, "onset_of_direct_absorption_at_10_per_μm_eV": 4.99, "direct_absorption_at_589_nm_per_μm": 0, "efficiency_of_an_ideal_solar_cell_0.5_μm_thick_by_direct_absorption_percent": 0.0}, "ground_state": {"method": "r²SCAN", "program": "dft", "energy_above_hull_meV_per_atom": 51, "magnetic_order": "none"}, "notes_on_the_results": {"notes": ["Every transition is moved up by 0.92 eV, which makes the least direct gap 4.11 eV, as in HSE06. The band gap in HSE06 is 3.08 eV, and without phonons nothing is absorbed between the two.", "The transition across r²SCAN's least direct gap, at Γ, is forbidden or nearly so: its Kane energy 2|p|²/m is under 0.01 eV. The first transition at that point whose mean Kane energy is 1 eV or more lies 0.66 eV higher.", "Direct absorption that is under 1 per μm, but can still matter in a thick piece, begins at the least direct gap of 4.11 eV.", "Some polarisation reaches 1 per μm at 4.68 eV, and at 5.06 eV all of them do, a spread of 0.38 eV. By axis, it is first reached at 4.68 eV across c and 5.06 eV along c.", "Up to 11 eV, the mean ε₂, smoothed by 0.1 eV, has peaks of 9.8 at 6.7 eV and 5.2 at 10.0 eV.", "Sunlight (AM1.5G) offers 1.5 mA/cm² above the band gap of 3.08 eV, of which a film 500 nm thick on a mirror, with no reflection at its front, absorbs 0.0 by direct transitions. With only the radiative loss of a perfect absorber with that gap, a film's efficiency would be 0.0%. With so indirect a gap a real film also absorbs with a phonon's help, as silicon does, and could be far more efficient.", "Spin–orbit coupling, which is left out, narrows the least direct gap by 0.14 eV, and may move the onsets by as much."]}, "run_times": {"this_property": ["HSE06 single point with band energies (16 atoms, 36 k-points, bands at 2 k-points): 17 s on 16 vCPUs (AMD EPYC).", "r²SCAN single point with independent-particle optics (16 atoms, 64 k-points, 16-point k-mesh for the optics, 136 bands, k·p interpolation between the k-points): 95 s on 4 vCPUs (Intel Xeon).", "r²SCAN single point with independent-particle optics (16 atoms, 64 k-points, 1 k-point for the optics, 42 empty bands): 22 s on 4 vCPUs (Intel Xeon).", "Together these used 12 vCPU-minutes."]}}